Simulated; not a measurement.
{"formula": "HfOsIrGa", "space_group": "F-43m", "property": "relaxed structure and formation energy", "method": {"name": "r²SCAN", "program": "our DFT code", "known_error": "On alloys and other crystals with few anions or none in our tests, it missed measured formation enthalpies by 0.05 eV per atom and volumes by 1.5% on average. Its competing phases and elements may have used any of our builds. Put on one zero, their energies agreed within 0.13 meV per atom in nine of ten, but about one magnetic run in fifty ended in another state."}, "notes": ["A learned potential took the relaxation's first steps, and DFT finished it. No distortion of lower symmetry was looked for, except any that an order of spins or orbitals brings, so the crystal may be unstable against one.", "The hull is built from a list of measured and predicted phases of these elements, in the same method. Most of those were relaxed by a learned potential and then loosely by DFT, which in a few left the potential's cell as it was.", "In our tests the cohesive energies of 22 transition metals missed by 0.4 eV per atom on average, and a compound carries its elements' errors in proportion.", "Our list of phases has no other structure of this formula, so none was compared.", "In an intermetallic compound, boride, carbide or silicide of a transition metal, the gap in r²SCAN can be too wide as well as too narrow."], "caution": "Some of these results are doubtful; see the notes after them.", "structure": {"cell": {"a": 6.277}, "sites": [["Hf", "4a", 0, 0, 0], ["Os", "4c", 0.25, 0.25, 0.25], ["Ir", "4d", 0.75, 0.75, 0.75], ["Ga", "4b", 0.5, 0.5, 0.5]], "relaxed_in": "r²SCAN", "before_relaxation": {"source": "a calculated one from the Alexandria database", "space_group": "F-43m", "cell": {"a": 6.32}, "sites": [["Hf", "4a", 0, 0, 0], ["Os", "4c", 0.25, 0.25, 0.25], ["Ir", "4d", 0.75, 0.75, 0.75], ["Ga", "4b", 0.5, 0.5, 0.5]]}}, "values": {"formation_energy_eV_per_atom": -0.667, "energy_above_hull_meV_per_atom": 25, "cohesive_energy_eV_per_atom": 6.78, "band_gap_eV": 0.08, "gap_is_direct": false, "least_direct_gap_eV": 0.13, "density_g_per_cm3": 16.94, "volume_Å3_per_atom": 15.45, "magnetic_order": "none", "formation_energy_with_spin_orbit_eV_per_atom": -0.654, "band_gap_with_spin_orbit_eV": 0.0, "states_at_fermi_level_with_spin_orbit_per_eV_per_atom": null, "dimensions_of_bonding": 3, "is_polar": false, "nearest_neighbours_Å": {"Hf–Ir": 2.72, "Hf–Os": 2.72, "Os–Ga": 2.72}, "neighbours": {"Hf": "4 Os at 2.72 Å, 4 Ir at 2.72 Å and 6 Ga at 3.14 Å", "Os": "4 Hf at 2.72 Å, 4 Ga at 2.72 Å and 6 Ir at 3.14 Å", "Ir": "4 Hf at 2.72 Å, 4 Ga at 2.72 Å and 6 Os at 3.14 Å", "Ga": "4 Os at 2.72 Å, 4 Ir at 2.72 Å and 6 Hf at 3.14 Å"}, "lowest_mixture_of_other_formulas": [{"formula": "HfIrGa", "space_group": "P-62m", "share_of_atoms": 0.75, "formation_energy_eV_per_atom": -0.924, "structure_is_by_analogy": true}, {"formula": "Os", "share_of_atoms": 0.25}], "energy_above_that_mixture_meV_per_atom": 25}, "notes_on_the_results": {"notes": ["The values with spin–orbit coupling rest on a further run, with no atom moved. All the others leave it out. In our tests on six compounds, our DFT code and VASP differed by 0.01 eV per atom on average in the coupling's effect on the formation energy. The states vary steeply with energy near the Fermi level, so their average can be far from the density at that level itself.", "With a gap as narrow as this crystal's, r²SCAN can put the wrong valley lowest, as it does in Ge.", "The formation energy is relative to hcp Hf, hcp Os, fcc Ir and α-Ga.", "No lower state came from starting with parallel spins.", "The band gap is indirect, from Γ to a point near k = (0.67, 0, 0). The least direct gap lies at Γ. Here k is in the reciprocal axes of the conventional cell.", "With spin–orbit coupling it has no gap, as the valence and conduction bands overlap by at least 0.08 eV."]}, "run_times": {"relaxation_and_ground_state": ["The learned potential PET-MAD, first guess at the structure, which DFT may not use (4 atoms): 9 s on 4 vCPUs (Intel Xeon).", "Our DFT code, r²SCAN single point, 5 runs (4 atoms): from 5 s (5×5×5 k-mesh, spin-polarised) to 14 s (8×8×8 k-mesh, spin-polarised, light settings) on 4 vCPUs (Intel Xeon), summing to 42 s.", "Our DFT code, r²SCAN relaxation, 2 runs (4 atoms): 12 s (9×9×9 k-mesh, 4 steps) and 16 s (15×15×15 k-mesh, 2 steps) on 4 vCPUs (Intel Xeon).", "Our DFT code, r²SCAN single point with band energies, 4 runs (4 atoms, 9×9×9 k-mesh): from 9 s (bands at 2 k-points) to 18 s (bands at 133 k-points) on 4 vCPUs (Intel Xeon), summing to 46 s.", "Our DFT code, r²SCAN+SOC single point with band energies (4 atoms, 432 k-points, bands at 8 k-points): 14 s on 4 vCPUs (Intel Xeon).", "Our DFT code, r²SCAN+SOC single point with density of states (4 atoms, 13×13×13 k-mesh): 11 s on 16 vCPUs (Intel Xeon).", "Together these used 12 vCPU-minutes."]}}